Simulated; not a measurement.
{"formula": "MoS2Cl3", "space_group": "P2_1/c", "property": "refractive index and optical absorption", "method": {"name": "r²SCAN+U+rVV10 by independent particles, moved to HSE06's gap, without excitons, local fields, phonons or spin–orbit coupling", "program": "dft", "known_error": "We have no test on magnets, and in our tests on 54 other crystals with direct gaps over 1.2 eV, it missed the refractive index measured below the gap by 3% on average."}, "notes": ["Those differ slightly, which adds to the error of any difference between the runs, and can by itself fail a check.", "In a magnet one shift for all transitions is crude, and those within an ion's own shell, which colour many such crystals, are missing. Local fields would lower the index and the absorption most for light polarised perpendicular to its chains.", "The onsets share the error of HSE06's gap. In our one test on a magnet of a 4d or 5d metal HSE06's gap was about 2 eV wider than the measured one, and in 44 magnetic insulators of 3d metals it missed by 0.7 eV on average.", "Coordinates of k are in the reciprocal axes of the conventional cell.", "The remaining notes are on the crystal's structure and ground state.", "r²SCAN+U+rVV10 can choose the wrong magnetic order, or give one to a crystal that really has none."], "caution": "The crystal's structure or ground state is in some doubt; see the notes after the results.", "structure": {"cell": {"a": 6.352, "b": 7.172, "c": 13.463, "beta": 116.46}, "sites": [["Mo", "4e", 0.2192, 0.1116, 0.0083], ["S", "4e", 0.1603, 0.5568, 0.6566], ["S", "4e", 0.1819, 0.7261, 0.5452], ["Cl", "4e", 0.2614, 0.1367, 0.4054], ["Cl", "4e", 0.2994, 0.1521, 0.6498], ["Cl", "4e", 0.3476, 0.5707, 0.3789]], "relaxed_in": "r²SCAN+U+rVV10 (U = 2.7 eV on Mo)", "starting_structure": "a calculated one from the Materials Project"}, "values": {"refractive_index_at_long_wavelengths": 2.48, "electronic_permittivity": 6.13, "refractive_index_at_589_nm": 2.77, "refractive_index_at_589_nm_by_polarisation": {"perpendicular to the ab plane": 2.67, "along a": 2.73, "along b": 2.91}, "birefringence_at_long_wavelengths": 0.139, "birefringence_at_589_nm": 0.244, "abbe_number": null, "onset_of_direct_absorption_at_1_per_μm_eV": 2.37, "onset_above_band_gap_eV": 0.14, "onset_of_direct_absorption_at_10_per_μm_eV": 2.62, "direct_absorption_at_589_nm_per_μm": 0, "efficiency_of_an_ideal_solar_cell_0.5_μm_thick_by_direct_absorption_percent": 15.0}, "ground_state": {"method": "r²SCAN+U+rVV10", "program": "dft", "energy_above_hull_meV_per_atom": 196, "magnetic_order": "antiferromagnetic"}, "notes_on_the_results": {"notes": ["Every transition is moved up by 0.35 eV, which makes the least direct gap 2.23 eV, as in HSE06. That is also its band gap.", "The transition across r²SCAN+U+rVV10's least direct gap, at the zone-boundary point k = (0.5, 0, 0), is forbidden or nearly so: its Kane energy 2|p|²/m is under 0.01 eV. The first transition at that point whose mean Kane energy is 1 eV or more lies 2.11 eV higher.", "Some polarisation reaches 1 per μm at 2.31 eV, and at 2.43 eV all of them do, a spread of 0.12 eV. The first polarisation lies along b and the last at 30° from c, 90° apart.", "Up to 9 eV, the mean ε₂, smoothed by 0.1 eV, has peaks of 6.2 at 3.4 eV, 6.3 at 6.0 eV and 2.5 at 8.2 eV.", "The mean index rises by 0.5175 from 656 to 486 nm, for an Abbe number of 3.4, which doesn't count, since the crystal absorbs at or near those wavelengths.", "The mean indices, the absorption, its onsets and the efficiency are from n and k averaged over the three principal polarisations, whose permittivities are the eigenvalues of the complex tensor. The electronic permittivity is the mean of those eigenvalues in the static limit, and so needn't be the mean index squared.", "Sunlight (AM1.5G) offers 10.1 mA/cm² above the band gap of 2.23 eV, of which a film 500 nm thick on a mirror, with no reflection at its front, absorbs 8.4. With only the radiative loss of a perfect absorber with that gap, a film's efficiency would be 15.0%.", "The remaining notes are on the crystal's structure and ground state.", "A U works against bonds between atoms of Mo or W, and favours moments in their place. In this crystal, atoms of Mo or W have moments, and their polyhedra share edges or faces. Not all such neighbours really bond. But if these do, their moments, their couplings and the gap may be false, and a form with shorter bonds may be more stable.", "The gap in r²SCAN+U+rVV10 may be too narrow, but a U on Mo or W can also open a gap in a crystal that is really a metal."]}, "run_times": {"this_property": ["HSE06 single point with band energies (24 atoms, 18 k-points, bands at 9 k-points, spin-polarised): 8.3 min on 16 vCPUs (Intel Xeon).", "PBEsol+U single point (24 atoms, 4 k-points, spin-polarised): 26 s on 4 vCPUs (Intel Xeon).", "PBEsol+U single point (24 atoms, 4 k-points, spin-polarised): 5 s on 16 vCPUs (Intel Xeon).", "PBEsol+U search for the lowest filling of the orbitals (24 atoms, 4 k-points, spin-polarised, light settings): 27 s on 4 vCPUs (Intel Xeon).", "HSE06 single point with band energies (24 atoms, 18 k-points, bands at 9 k-points, spin-polarised): 14 min on 32 vCPUs (Intel Xeon).", "r²SCAN+U+rVV10 single point with independent-particle optics, 2 runs (24 atoms, 72 k-points, spin-polarised): 2.1 min (1 k-point for the optics, 61 empty bands) and 44 min (122 empty bands, k·p interpolation between the k-points) on 16 vCPUs (Intel Xeon).", "Together these used 22 vCPU-hours."]}}